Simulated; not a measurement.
{"formula": "Ni2CoAl", "space_group": "I4/mmm", "property": "optical response and colour of a metal", "method": {"name": "r²SCAN", "program": "dft", "known_error": "In our tests on 21 metals, its reflectance near 633 nm missed the measured one by 4 percentage points in the median, but by 19 to 28 in copper, TiN and AuAl₂, and in an earlier test by 38 in VN."}, "notes": ["The spectrum is that of independent particles, without local fields or spin–orbit coupling. The free electrons' damping isn't calculated, but taken as 0.1 eV. The transitions between bands are smeared by 0.1 eV, and their lifetimes, which would smooth peaks and dips, are left out.", "A reflectance is a flat surface's at normal incidence, and the colour is that of its mirror reflection in daylight. They and ε are means over polarisations. The film is free-standing and has that mean ε, and the sunlight is AM1.5G. The sphere is far smaller than the wavelength, and a value for a range is a mean over photon energy.", "These are the figures of the magnetic order that is given, and can change much with that order. The plasma energy and colour can be far off if the moments are false.", "The lowest plasmon is taken as the first energy at which ε₁ rises through zero with an ε₂ under 2, or under 5 if that zero is sharp. The strongest peak of energy loss can lie far higher. Over 8 eV ε₁ often grazes zero, so the plasmon can be many eV wide, and another zero could have counted. Its energy hasn't been tested against measurement.", "The remaining notes are on the crystal's structure and ground state.", "r²SCAN puts the magnetic metals Cr, Fe and Co too low in energy beside many of their compounds, so one that has been made can seem unstable, most of all where that element is among its competing phases.", "r²SCAN can give a metal moments that are too large, or that the real one lacks, and can choose the wrong order."], "structure": {"cell": {"a": 3.589, "c": 6.927}, "sites": [["Ni", "4d", 0, 0.5, 0.25], ["Co", "2a", 0, 0, 0], ["Al", "2b", 0, 0, 0.5]], "relaxed_in": "r²SCAN", "starting_structure": "a calculated one from the Alexandria database"}, "values": {"unscreened_plasma_energy_of_free_electrons_eV": 5.26, "least_unscreened_plasma_energy_over_polarisations_eV": 4.82, "polarisation_of_plasmon_and_onset": "along c", "lowest_plasmon_eV": 19.24, "interband_onset_eV": null, "reflectance_percent": {"450 nm": 61, "550 nm": 62, "633 nm": 63, "650 nm": 63}, "permittivity_at_633_nm": {"ε1": -8.0, "ε2": 24}, "interband_ε2": {"0.5 eV": 46, "0.75 eV": 37, "1 eV": 34, "1.25 eV": 35, "1.5 eV": 31, "2 eV": 23, "3 eV": 10, "5 eV": 7.2}, "plasmonic_quality_−ε1/ε2_at_633_nm": 0.33, "colour_CIELAB": {"L*": 83, "a*": 0, "b*": 1, "C*": 1}, "sunlight_absorbed_by_an_opaque_piece_percent": 36, "daylight_through_a_10_nm_film_percent": 20, "width_of_hyperbolic_range_eV": 0.0, "absorption_of_a_small_sphere_in_water_um2_per_um3": {"400 to 700 nm": 16, "700 to 1350 nm": 4.4}, "mean_interband_ε2_from_800_to_2500_nm": 36}, "ground_state": {"method": "r²SCAN", "program": "dft", "energy_above_hull_meV_per_atom": 80, "magnetic_order": "ferromagnetic"}, "notes_on_the_results": {"notes": ["The free electrons' plasma energy is 5.26 eV (4.8 across c and 6.1 along c). The plasmon is given for light polarised along c, where the crystal conducts best. That polarisation's ε₁ first rises through zero at 1.24 eV, but with an ε₂ of 24 that is too damped to count as a plasmon. The lowest zero that is sharp, or has little loss, is the plasmon at 19.24 eV.", "Up to 8 eV, the mean ε₂ of the transitions between bands has a local peak of 7.8 at 5.8 eV. For light polarised along c, the ε₂ of the transitions between bands is already over 1 at 0.3 eV, the lowest energy that is looked at, so no onset is given. A clear window, in which it stays under 1 just above the plasmon, is looked for only where the plasmon lies under 5 eV.", "At 633 nm, by axis, ε is −11 + 26i across c and −1.3 + 21i along c. Depending on the polarisation, it reflects 67% across c and 56% along c, a contrast of 11 points.", "Between 0.5 and 5 eV, a small sphere of it in water absorbs with its most prominent peak at 4.26 eV, where its cross-section for each volume is 64 μm² per μm³ and ε is −1.6 + 6.0i for the polarisation that absorbs most. The sphere's plasmon needs ε₁ near −3.5 and a small ε₂.", "From 5.57 eV to 5.86 eV, ε₁ is negative for one polarisation and positive for another, and that is the widest of several such stretches. But to count as hyperbolic it has to be larger in size than ε₂ in both, and no such range is 0.05 eV wide. Within that stretch it comes nearest at 5.81 eV, where ε is −0.64 + 7.3i across c and 0.88 + 8.5i along c."]}, "run_times": {"this_property": ["r²SCAN single point with independent-particle optics (4 atoms, 4,800 k-points, 62 bands, k·p interpolation between the k-points, spin-polarised): 3.8 min on 4 vCPUs (Intel Xeon)."]}}